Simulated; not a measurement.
{"step": "Hf(cyclo[C(CH2)CHCHCHCH])(MeCp)* → Hf(MeCp)* + cyclo[C(CH2)CHCHCHCH]*", "abbreviations": {"MeCp": "methylcyclopentadienyl, C6H7"}, "face": "HfN(100)", "about": "Part of a network of reactions for the thermal atomic layer deposition of HfN on itself. The slab was cut from the crystal at rev-vdW-DF2's lattice (a = 4.529 Å), and is 6.9 Å thick, with its lowest 50% of atoms held and Hf and N outermost. In rev-vdW-DF2 it had the lowest surface energy of 6 endings with the film's own formula, of 6 low-index faces that aren't polar, each in its smallest cell. In rev-vdW-DF2's tests of this slab with Cl, CO and an adatom, a finer k-mesh than the energies' moved an energy of adsorption by up to 0.02 eV (1.1%), a wider cell (where the site was the same) by 0.01 eV (0.6%), and more held layers by 0.07 eV (3.0%), where the percentages are of those energies' mean size. Its low work function can bring the program's warning of density in the vacuum, but 7.5 Å more vacuum moved the energies of NH₃, NH₂ and Br by at most 0.001 eV (0.1% of their binding). Vibrations are taken on a rigid slab, so by the reduced mass the stretch of a bond to one of its N, other than H's, can be a quarter or more too low.", "method": "Plane-wave PAW DFT in our DFT code. rev-vdW-DF2 made the structures and vibrations, from starts that learned potentials proposed, and r²SCAN+rVV10, optB88-vdW and RPBE are single points on those structures. optB88-vdW is close kin to rev-vdW-DF2, so their agreement shows little, and RPBE has no dispersion, so it binds large fragments too weakly. A star marks what is adsorbed. Each fragment is alone in its cell on a clean face, where a film that grows is crowded and rough. Energies are electronic, with no zero-point energy unless they say so. The slab is Hf60N60, with its lowest 60 atoms held, in a cell of 1.54 nm² by 27.5 Å, with a dipole correction. Its k-mesh is 2×2 shifted for structures and 3×3 shifted for energies, which are extrapolated from a Gaussian smearing of 0.2 eV. Each energy had a search for lower electronic states. rev-vdW-DF2's also tested for a magnet, and the other methods have spin only where it found one. Wavenumbers are with the slab held still, so by the reduced mass the stretch of a bond to one of its atoms is too low, by up to about half where that atom is much the lighter. Reactants and products are each at their lowest found, and apart, from runs that aren't among those timed here. Atoms count as bonded within 1.22 times the sum of their covalent radii plus 0.1 Å, and hollows of different stacking aren't told apart.", "search": "The learned potential PET-MAD began 32 scans, and refined the lowest, which it also tried at 24 other places. Another learned potential climbed from 32 copies of the lowest tops. A second search began from a low pose of Hf(cyclo[C(CH2)CHCHCHCH])(MeCp)* that DFT had relaxed. DFT tried 3 of the lowest paths, and a lower one may exist. Moves between sites and conformers are taken to be faster than the step. One calculator jumped between all these structures, which is the likely cause of any warning on its trajectory's energy.", "known_errors": ["Against 15 barriers of small molecules on Ru, Rh, Ir and NiAl, derived from measurements (three are those of functionals that match molecular beams, one of them RPBE), the mean absolute error was 0.41 eV (46% of the mean size) in rev-vdW-DF2, 0.50 (55%) in r²SCAN+rVV10, 0.35 (39%) in optB88-vdW and 0.16 (18%) in RPBE. On average rev-vdW-DF2 put the 7 from the gas 0.56 eV (77%) too low, the 5 splittings on the surface 0.29 eV (31%) too low and the 3 recombinations 0.28 eV (22%) too high. In rev-vdW-DF2, 29 differences between them of over 0.2 eV (0.87 on average) were 58% off, and 86% had the right sign. So rev-vdW-DF2 missed our pass mark (0.2 eV and 25%, with differences under 50% off and 85% right in sign). RPBE met it. Trends between faces are barely tested. No measured case had a halogen, a precursor or a large ligand, or was on Mo or a silicide.", "In all 26 whole reactions that were checked against tabulated enthalpies (of metal halides, carbonyls and RuO₄), all four methods put the way from the gaseous precursor to the film too far uphill, by a mean 1.6 to 1.9 eV a molecule (47% to 57% of the mean size). Their spread doesn't show this error, and how it's shared among the steps is unknown.", "A random 162 steps were searched again on PET-MAD alone, about three times as hard and from another seed. In rev-vdW-DF2 its top was over 0.1 eV lower (about 14% of a typical barrier) in 24, and that much higher in 11. Only 10 of the lower ones were converged saddles that lead to the products, and those were at most 0.5 eV lower.", "As a test of the program alone, VASP made r²SCAN+rVV10 single points on the same structures for 1099 steps of smaller fragments without spin. Its barriers differed from our DFT code's by a mean 0.004 eV (0.6% of their mean size), and by at most 0.03."], "outcome": "The top is a saddle that was converged on DFT's forces, with a negative curvature along its mode. DFT relaxations from its two sides gave the structures before and after it. Those could stop at 0.05 eV/Å, so either may be a shelf and no true minimum. It's the highest point of a path of several stages, not all of which DFT followed.", "top_above_the_reactants_eV": {"rev-vdW-DF2": 1.51, "r²SCAN+rVV10": 1.58, "optB88-vdW": 1.42, "RPBE": 1.23, "range": "0.35 eV, 24% of their mean size (0.16 eV without RPBE)"}, "reaction_energy_eV": {"rev-vdW-DF2": 0.79, "r²SCAN+rVV10": 0.69, "optB88-vdW": 0.68, "RPBE": 0.22, "range": "0.57 eV, 96% of their mean size (0.11 eV without RPBE)", "signs": "agree"}, "rates": {"about": "By transition-state theory, at kT/h over the highest in free energy of the top and the two sides, with no tunnelling, diffusion or count of equivalent paths. Where two fragments meet, a constant is per site, and is to be multiplied by both coverages. The adsorbate's atoms vibrate harmonically on a rigid slab, with imaginary modes and those under 50 cm⁻¹ raised to that, which understates the entropy of what is loosely bound.", "°C": [200, 300, 400], "forward": {"rev-vdW-DF2_zero_point_change_to_the_top_eV": -0.01, "rev-vdW-DF2_prefactor_over_the_top_at_300_°C_per_s": "6.7e+12", "log10_rate_constant_per_s": {"rev-vdW-DF2": [-3.2, -0.4, 1.6], "r²SCAN+rVV10": [-4.0, -1.0, 1.1], "optB88-vdW": [-2.3, 0.4, 2.3], "RPBE": [-0.2, 2.1, 3.7], "range": [3.8, 3.1, 2.6], "range_without_RPBE": [1.7, 1.4, 1.2]}}, "backward": {"rev-vdW-DF2_zero_point_change_to_the_top_eV": -0.04, "rev-vdW-DF2_prefactor_over_the_top_at_300_°C_per_s": "1.7e+12", "log10_rate_constant_per_s": {"rev-vdW-DF2": [4.9, 6.2, 7.1], "r²SCAN+rVV10": [3.2, 4.8, 5.9], "optB88-vdW": [4.7, 6.0, 6.9], "RPBE": [1.8, 3.7, 5.0], "range": [3.1, 2.5, 2.1], "range_without_RPBE": [1.7, 1.4, 1.2]}}}, "in_rev-vdW-DF2": {"apart": {"Hf(cyclo[C(CH2)CHCHCHCH])(MeCp)*": "Hf to 4 Hf and 1 N; C to 1 Hf (×7)", "Hf(MeCp)*": "Hf to 4 Hf and 1 N", "cyclo[C(CH2)CHCHCHCH]*": "C to 1 Hf (×6)"}, "along_the_path": {"before": {"eV_against_the_top_on_the_structures_mesh": -0.51, "parting_Hf1–C6_Å": 2.53, "bonded": "Hf to 4 Hf and 1 N; C to 1 Hf (×4)"}, "top": {"eV_against_the_top_on_the_structures_mesh": 0.0, "parting_Hf1–C6_Å": 3.41, "bonded": "Hf to 4 Hf and 1 N; C to 1 Hf (×5)"}, "after": {"eV_against_the_top_on_the_structures_mesh": -0.56, "parting_Hf1–C6_Å": 4.17, "bonded": "Hf to 4 Hf and 1 N; C to 1 Hf (×6)"}}, "at_the_top": {"bonds_to_the_slab_Å": {"Hf1–N(s)": [2.15], "Hf1–Hf(s)": [3.02, 3.1, 3.13, 3.19], "C2–Hf(s)": [2.37], "C5–Hf(s)": [2.76], "C10–Hf(s)": [2.83], "C12–Hf(s)": [2.44], "C21–Hf(s)": [2.75]}, "own_bonds_Å": {"C2–C5": 1.48, "C5–C6": 1.44, "C6–C8": 1.43, "C8–C10": 1.4, "C5–C12": 1.43, "C10–C12": 1.45, "Hf1–C18": 2.56, "C14–C18": 1.5, "Hf1–C19": 2.48, "C18–C19": 1.42, "Hf1–C21": 2.4, "C19–C21": 1.44, "Hf1–C23": 2.45, "C21–C23": 1.44, "Hf1–C25": 2.53, "C18–C25": 1.43, "C23–C25": 1.42}, "bader_charge_e": -1.01, "bader_charges_e": {"Hf1": 0.94, "C2": -0.37, "C5": -0.07, "C6": -0.18, "C8": -0.07, "C10": -0.15, "C12": -0.25, "C14": 0.04, "C18": -0.11, "C19": -0.16, "C21": -0.31, "C23": -0.15, "C25": -0.16}, "work_function_eV": {"clean": 2.87, "with_it": 3.21}, "d_band_centre_of_the_bonded_atoms_when_clean_eV": 1.44, "largest_move_of_a_slab_atom_Å": 0.25, "wavenumbers_cm-1": "72i 49 65 73 77 86 89 104 118 125 140 159 203 253 279 300 312 326 339 405 514 570 576 591 602 620 637 646 683 724 725 751 787 805 810 825 857 905 911 926 953 979 985 995 1006 1007 1014 1039 1056 1180 1190 1203 1216 1286 1323 1336 1356 1368 1374 1381 1395 1425 1433 1446 1470 2910 2935 2944 2950 2963 2989 3015 3065 3082 3101 3121 3124 3141", "structure_Å": "Hf1 0.00 0.00 2.05; C2 -2.02 4.20 2.36; H3 -2.58 5.00 2.88; H4 -2.38 3.23 2.76; C5 -0.57 4.35 2.52; C6 0.42 3.31 2.74; H7 0.15 2.31 3.10; C8 1.70 3.91 2.91; H9 2.63 3.37 3.11; C10 1.57 5.29 2.72; H11 2.36 6.04 2.86; C12 0.18 5.57 2.48; H13 -0.29 6.56 2.57; C14 -1.56 0.90 5.18; H15 -2.09 0.54 6.08; H16 -2.23 1.59 4.65; H17 -0.68 1.47 5.52; C18 -1.16 -0.26 4.31; C19 -1.96 -0.85 3.30; H20 -2.97 -0.54 3.02; C21 -1.23 -1.95 2.72; H22 -1.69 -2.78 2.16; C23 0.02 -2.03 3.42; H24 0.80 -2.78 3.25; C25 0.06 -0.99 4.38; H26 0.89 -0.77 5.05; Hf(s) -1.91 1.25 -0.05; Hf(s) 1.25 2.06 -0.04; Hf(s) -1.09 -1.89 -0.03; Hf(s) 2.07 -1.10 -0.02; N(s) 0.09 0.10 -0.09; Hf(s) -2.62 4.35 0.07; Hf(s) 0.50 5.13 0.11"}}, "notes": ["Whatever has over nine atoms other than H is in a wider cell than the rest. Each energy is taken against its own cell's clean slab."], "doubts": ["Some of these results are doubtful; see the notes after them."], "notes_on_the_results": {"doubts": ["Hf(cyclo[C(CH2)CHCHCHCH])(MeCp)* has a ring that lies on the slab, and holds its Hf by only one carbon, so it's well on the way to splitting."]}, "run_times": ["a search for a fragment's poses with the learned potential PET-MAD (146 atoms): 1,289 s on 16 vCPUs (Intel Xeon).", "a search for a step's saddles with the learned potential PET-MAD, 2 runs (146 atoms): 2,736 to 3,400 s each on 16 vCPUs (AMD EPYC).", "rev-vdW-DF2 search for a saddle and its ends in our DFT code, with the learned potential PET-MAD choosing the steps, 2 runs (146 atoms): 6,952 to 22,679 s each on 16 vCPUs (AMD EPYC, Intel Xeon).", "rev-vdW-DF2 relaxation of a slab in our DFT code (120 atoms): 125 s on 16 vCPUs (AMD EPYC).", "a run of our DFT code that needed more memory, 6 runs (120 to 146 atoms): 345 to 3,591 s each on 16 vCPUs (AMD EPYC, Intel Xeon).", "rev-vdW-DF2 single point on a slab in our DFT code, with a search for lower electronic states, 2 runs (120 to 146 atoms): 1,102 to 1,268 s each on 32 vCPUs (Intel Xeon).", "r²SCAN+rVV10 single point on a slab in our DFT code, with a search for lower electronic states, 2 runs (120 to 146 atoms): 768 to 994 s each on 16 vCPUs (Intel Xeon).", "optB88-vdW single point on a slab in our DFT code, with a search for lower electronic states, 2 runs (120 to 146 atoms): 233 to 323 s each on 16 vCPUs (Intel Xeon).", "RPBE single point on a slab in our DFT code, with a search for lower electronic states, 2 runs (120 to 146 atoms): 226 to 687 s each on 16 vCPUs (Intel Xeon).", "rev-vdW-DF2 single point on a slab in our DFT code, with a search for lower electronic states (120 atoms): 122 s on 16 vCPUs (AMD EPYC).", "searches for saddles and their ends with a learned potential, and not DFT (146 atoms): 43 s on one shared H100.", "rev-vdW-DF2 force constants of an adsorbate by finite differences in our DFT code, 5 runs (146 atoms): 1,436 to 2,821 s each on 32 vCPUs (AMD EPYC, Intel Xeon)."]}